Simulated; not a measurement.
{"formula": "Cs3K2TcO6", "space_group": "C2/m", "property": "band gap", "method": {"name": "HSE06, without phonons or spin–orbit coupling, but for the values that name the coupling", "program": "dft", "known_error": "In our tests on 25 oxides of early transition metals to which it gave 2 to 4 eV, HSE06 missed the measured gap, mostly an edge of absorption, by 0.4 eV on average, and was usually too wide."}, "notes": ["HSE06's band edges were sought on its k-mesh, at points where the ground state's bands lie at or near their edges, and where its own levels pointed to a narrower gap. So a place that symmetry doesn't fix is usually taken from those bands, and is only rough.", "Coordinates of k are in the reciprocal axes of the conventional cell."], "structure": {"cell": {"a": 6.496, "b": 11.266, "c": 6.667, "beta": 108.09}, "sites": [["Cs", "2a", 0, 0, 0], ["Cs", "4g", 0, 0.3304, 0], ["K", "4h", 0, 0.1665, 0.5], ["Tc", "2d", 0, 0.5, 0.5], ["O", "4i", 0.3198, 0, 0.6787], ["O", "8j", 0.177, 0.3807, 0.6691]], "relaxed_in": "r²SCAN", "starting_structure": "a calculated one from the Alexandria database"}, "values": {"band_gap_eV": 2.79, "gap_type": "indirect, but nearly direct", "valence_top_at": "near k = (0.31, 0.58, 0.23)", "conduction_bottom_at": "zone-boundary point k = (0, 1, 0)", "least_direct_gap_eV": 2.8, "least_direct_gap_at": "zone-boundary point k = (0, 1, 0)", "band_gap_with_spin_orbit_eV": 2.78}, "ground_state": {"method": "r²SCAN", "program": "dft", "energy_above_hull_meV_per_atom": 26, "band_gap_eV": 1.89, "magnetic_order": "none"}, "notes_on_the_results": {"notes": ["The gap with spin–orbit coupling is HSE06's, less the 0.01 eV that the coupling takes from the gap in r²SCAN on this structure."]}, "run_times": {"this_property": ["HSE06 single point with band energies (12 atoms, 36 k-points, bands at 5 k-points): 18 s on 16 vCPUs (Intel Xeon).", "r²SCAN+SOC single point with band energies (12 atoms, 36 k-points, with a search for the band edges over many further k-points): 19 s on 16 vCPUs (Intel Xeon).", "Together these used 9.9 vCPU-minutes.", "Of these, the runs added for a study of the band edges with spin–orbit coupling (methods run: r²SCAN+SOC) used 5.1 vCPU-minutes.", "A calculation may also rest on runs that weren't added for it."]}}